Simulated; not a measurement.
{"formula": "Ca2Pt3Sb", "space_group": "R-3m", "property": "plasma frequency and Fermi velocity", "method": {"name": "r²SCAN", "program": "The DFT code and BoltzTraP2 26.3.1", "known_error": "In our tests on 28 metals, its plasma frequencies missed the measured ones by 13% in the median and were mostly too high, most of all in the magnets Fe and FeSn, at 1.7 and 2.6 times the measured."}, "notes": ["BoltzTraP2 interpolated the bands from 489 irreducible k-points. The sums over the Fermi surface are at 300 K, without spin–orbit coupling. The plasma frequency is Drude's, unscreened. All electrons are taken to have one mean free path λ, which isn't calculated. Correlations that make electrons heavier are left out."], "structure": {"cell": {"a": 5.631, "c": 13.038}, "sites": [["Ca", "6c", 0, 0, 0.377], ["Pt", "9d", 0.5, 0, 0.5], ["Sb", "3a", 0, 0, 0]], "relaxed_in": "r²SCAN", "starting_structure": "a calculated one from the Alexandria database"}, "values": {"plasma_frequency_eV": 5.18, "rms_fermi_velocity_1e5_m_per_s": 7.58, "resistivity_times_mean_free_path_1e-16_ohm_m2": 14.9, "lowest_plasma_frequency_eV": 4.07, "highest_plasma_frequency_eV": 6.89, "resistivity_times_mean_free_path_along_best_axis_1e-16_ohm_m2": 9.62, "resistivity_times_mean_free_path_along_worst_axis_1e-16_ohm_m2": 20.5}, "ground_state": {"method": "r²SCAN", "program": "dft", "energy_above_hull_meV_per_atom": 81, "magnetic_order": "none"}, "notes_on_the_results": {"notes": ["The plasma frequency is 4.07 eV in the ab plane and 6.89 along c, with a root mean square of 5.18. On their own k-mesh, these sums have 0.36 states per eV and atom at the Fermi level.", "The resistivity times λ is 20.5 × 10⁻¹⁶ Ω m² in the ab plane and 9.62 along c, with a harmonic mean of 14.9."]}, "run_times": {"this_property": ["r²SCAN single point with band energies, 2 runs (6 atoms, 432 k-points): 14 s (bands at 77 k-points) and 31 s (bands at 189 k-points) on 4 vCPUs (Intel Xeon).", "r²SCAN single point with band energies, 3 runs (6 atoms, 432 k-points): from 5 s to 9 s (both of those: bands at 320 k-points) on 16 vCPUs (AMD EPYC), summing to 22 s.", "BoltzTraP2, band interpolation and Boltzmann transport, 3 runs (6 atoms, 5 bands): from 8 s (77 irreducible k-points) to 9 s (489 irreducible k-points) on 4 vCPUs (Intel Xeon), summing to 25 s.", "Together these used 11 vCPU-minutes."]}}